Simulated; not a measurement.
{"material": "amorphous Hf₅₈Ta₃₀Si₁₂ oxide", "nominal_atomic_percent": {"Hf": 18.41, "O": 68.25, "Si": 3.81, "Ta": 9.52}, "how_its_cells_were_made": "The learned potential PET-MAD-S 1.6 cooled 6 melts of about 104 atoms (starting temperature 3900 to 4500 K) at 87 to 99 K/ps, with its pressure corrected to DFT's, to 45% of their starting temperature, and then to 300 K in a few ps. VASP, in r²SCAN+rVV10 without spin, then relaxed each glass's atoms and volume at 0 K. Springs kept the hot anions from pairing. So fast a quench leaves more disorder than a real glass has, and the composition may really crystallise or unmix.", "cell": "Number 1 of 6. One cell's values scatter about the glass's.", "atoms_in_the_cell": {"Hf": 19, "O": 71, "Si": 4, "Ta": 10}, "structure": {"method": "A learned potential's quench, last relaxed in r²SCAN+rVV10 by our DFT code.", "cubic_cell_side_angstrom": 11.198, "positions_angstrom": {"Hf": [[0.31, 2.22, 1.81], [5.03, 5.15, 0.16], [10.18, 1.99, 5.07], [6.99, 2.78, 10.25], [1.62, 1.52, 7.26], [2.07, 7.37, 4.32], [4.69, 7.81, 2.12], [5.17, 8.68, 5.35], [2.76, 4.55, 2.89], [10.41, 10.6, 8.01], [10.25, 8.23, 3.05], [10.07, 5.08, 2.66], [2.28, 3.95, 10.23], [1.27, 0.31, 10.79], [7.7, 2.6, 2.09], [4.81, 0.54, 6.69], [10.99, 8.23, 10.49], [9.16, 10.74, 0.39], [8.92, 4.91, 6.14]], "O": [[7.53, 7.44, 8.73], [0.33, 6.67, 3.14], [9.1, 0.86, 8.69], [10.65, 0.88, 0.46], [6.76, 8.23, 6.4], [10.22, 6.83, 9.21], [3.28, 0.31, 10.75], [2.85, 1.16, 5.75], [6.71, 2.6, 8.27], [5.41, 9.65, 1.57], [9.82, 5.78, 0.57], [5.69, 0.97, 10.4], [6.59, 0.11, 7.32], [3.42, 4.68, 6.86], [3.63, 8.79, 3.8], [3.13, 6.56, 2.76], [6.24, 3.55, 0.74], [1.91, 5.28, 4.8], [4.88, 4.62, 3.63], [10.87, 5.2, 6.91], [6.53, 5.11, 9.95], [9.93, 4.13, 4.5], [8.98, 6.76, 3.17], [1.65, 6.29, 7.67], [4.41, 7.21, 0.13], [8.91, 9.44, 7.51], [5.91, 6.16, 1.67], [8.47, 1.6, 3.68], [3.59, 0.18, 3.44], [0.04, 1.41, 3.57], [7.44, 10.17, 10.85], [3.24, 4.52, 0.88], [9.72, 3.15, 1.79], [3.64, 7.28, 5.97], [8.88, 2.93, 6.54], [1.41, 6.92, 10.76], [1.79, 3.29, 8.21], [8.68, 0.51, 5.78], [2.96, 2.68, 3.51], [9.19, 7.08, 6.63], [0.76, 2.91, 5.93], [0.3, 4.44, 10.0], [3.47, 8.03, 8.79], [5.64, 6.03, 7.71], [1.55, 2.34, 0.05], [0.91, 0.44, 8.82], [8.01, 10.61, 2.12], [0.31, 8.79, 8.25], [9.31, 9.58, 4.22], [10.19, 10.02, 10.0], [3.01, 8.93, 1.24], [3.59, 5.46, 9.57], [5.13, 1.68, 5.04], [0.83, 4.15, 2.32], [1.51, 0.17, 1.69], [0.52, 7.78, 5.65], [7.2, 5.35, 5.31], [10.18, 8.88, 1.11], [11.13, 0.62, 6.5], [6.14, 1.23, 2.22], [7.8, 4.48, 2.77], [8.31, 5.08, 8.16], [7.94, 1.41, 0.37], [4.17, 9.98, 6.4], [6.34, 10.24, 4.54], [1.48, 9.44, 10.56], [3.73, 1.1, 8.31], [1.08, 9.14, 3.46], [8.82, 3.5, 10.23], [5.87, 7.42, 3.8], [4.09, 2.92, 10.1]], "Si": [[6.99, 5.91, 8.62], [4.17, 1.32, 9.89], [8.05, 8.12, 7.31], [3.68, 1.53, 4.34]], "Ta": [[9.82, 5.06, 10.08], [2.47, 10.11, 2.64], [7.92, 1.43, 7.41], [7.99, 10.88, 4.08], [3.78, 6.33, 7.73], [6.43, 5.55, 3.59], [6.3, 11.1, 0.88], [11.13, 7.21, 7.29], [2.85, 8.02, 10.55], [1.52, 4.54, 6.55]]}}, "density": {"method": "The volume that VASP's r²SCAN+rVV10 gave after the learned potential's quench.", "known_error": "It was 4% from the measured density (root mean square) in 45 oxide glasses and dense films.", "g_per_cm3": 7.63}, "thermal_conductivity": {"method": "Calculated by the harmonic theory of Allen and Feldman, in r²SCAN+rVV10 without spin, by our plane-wave PAW DFT code. That relaxed the cell's atoms again at its volume, to 0.003 eV/Å, and found its force constants by perturbation theory, at 500 eV and Γ. They were interpolated to 4×4×4 wavevectors, with the long-ranged forces of the Born charges. A mode's diffusivity sums its couplings to the others by the heat flux, and we gave that sum's delta function a Gaussian's standard deviation of 1.1 meV, which is four spacings of the lower half of the modes. The modes have Bose–Einstein statistics, and the structure is frozen at every temperature. Anharmonicity, the long free paths of sound waves, any electrons' heat and a film's interfaces are left out.", "known_error": "It usually reads low, and it failed its check on films. For about 55 bulk oxide glasses at room temperature, it gave a median 0.8 of the measured value, and 0.65 to 1.1 for eight in ten. About a quarter of those were measured as diffusivities, which we multiplied by our own heat capacities. For 19 oxide and nitride films the median was 0.8 too, but that range was 0.5 to 1.6, and it predicted the changes between one laboratory's films no better than assuming none. In–Zn and In–Ga–Zn oxides read 0.45 to 0.75, and no oxide of Hf or Zr could be checked. Other temperatures are nearly unchecked, and the cold values can be much lower still, as Si₃N₄'s was at 100 K.", "at_300_k_w_per_m_k": 0.66, "along_x_y_and_z_at_300_k_w_per_m_k": [0.635, 0.675, 0.669], "by_temperature_w_per_m_k": {"100 K": 0.344, "150 K": 0.46, "200 K": 0.546, "250 K": 0.611, "300 K": 0.66, "400 K": 0.724, "500 K": 0.761, "600 K": 0.784}}, "dielectric_response": {"method": "Perturbation theory in r²SCAN+rVV10 by our DFT code, on a shifted 2×2×2 mesh, with the ions' part from the harmonic modes at Γ. One soft mode can dominate that part in a cell.", "known_error": "These weren't themselves checked against measurements. In 356 oxide cells both constants were a median 2% above those of a method in VASP, whose static constant erred by about 25% against measured oxides. That one was 1.6 to 1.8 times too high for five of nine films with much La or Zr, and only 0.4 to 0.6 of the four highest measured constants, those of Nb₂O₅, SrTa₂O₆, LaLuO₃ and a bismuth borate.", "electronic_dielectric_constant": 3.88, "static_dielectric_constant": 16.4, "mean_born_charges_e": {"Hf": 5.08, "O": -2.35, "Si": 3.76, "Ta": 5.5}}, "run_times": ["r²SCAN+rVV10 relaxation, perturbation theory with a field and Allen–Feldman sums in our DFT code (104 atoms): 975 s on 16 vCPUs (AMD EPYC)."]}